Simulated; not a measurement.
{"formula": "Sc2ZrZn3", "space_group": "P-3m1", "property": "orbital make-up of the electronic states", "method": {"name": "r²SCAN, with Löwdin's projections of the states", "program": "our DFT code", "known_error": "In our tests on 61 crystals, our DFT code and VASP agreed within 0.05 eV on a centre and 1 point on a share nine times in ten, but another choice of orbitals often changes a share by 10 to 60% of itself, and typically moves a centre by 0.1 eV, or by 0.3 for an early metal's d and 0.7 for a metal's p."}, "notes": ["Our DFT code projects the states on free atoms' orbitals, made orthogonal by Löwdin's method, and our own script averages over energy, so counts and shares are approximate.", "A shell's centre is the mean energy of the middle 80% of its filled states, over all its element's atoms, and its marks are the means around their 10% and 90% points. Its count includes its share of the bonds, so a formally empty shell has one too.", "In our tests against measurement (in arXiv:1505.05245 and arXiv:2007.11150), r²SCAN put the d states of Zn and Cd 1.6 to 3.2 eV too high.", "Energies are from the Fermi level, and states are counted down to −17 eV. A shell may have gaps between its marks, so its centre is a mean and needn't be a level. Weight in a distant band can pull a mark far out, and the centre too.", "Densities of states are of both spins, and are converged to about 5%, except beside narrow peaks and in dips. Those at the Fermi level are averaged over about 0.1 eV, so beside a steep edge they take in its tail.", "The rest of the states lies in shells that aren't named, such as most elements' outer s, or in no orbital, as between the atoms. Most metals' empty p shells aren't projected on, so their neighbours' counts and shares take in part of that weight.", "The d shell of Sc is wide enough to take in part of the neighbours' states, so its weight in the filled states and at the Fermi level can be too high."], "caution": "The crystal's structure or ground state is in some doubt; see the notes after the results.", "values": {"filled_shells": {"Sc 3d": {"electrons_per_atom": 2.1, "centre_eV": -1.52, "lower_mark_eV": -4.7, "upper_mark_eV": -0.2}, "Zr 4d": {"electrons_per_atom": 3.6, "centre_eV": -1.61, "lower_mark_eV": -4.7, "upper_mark_eV": -0.2}, "Zn 3d": {"electrons_per_atom": 9.9, "centre_eV": -7.2, "lower_mark_eV": -7.3, "upper_mark_eV": -7.0}}, "states_at_the_fermi_level_per_eV_per_atom": 0.65, "mean_states_per_eV_per_atom_in_ranges_from_the_fermi_level": {"−1.5 to 0 eV": 0.71, "−0.3 to 0 eV": 0.81, "0 to 0.3 eV": 0.58, "0 to 1.5 eV": 0.71}, "shares_at_the_fermi_level_percent": {"Sc 3d": 52, "Zr 4d": 28, "Zn 3d": 1, "the rest": 18}, "states_at_the_fermi_level_per_eV_per_atom_of_its_element": {"Sc 3d": 1.02, "Zr 4d": 1.11, "Zn 3d": 0.018}}, "structure": {"cell": {"a": 4.701, "c": 5.779}, "sites": [["Sc", "2d", "1/3", "2/3", 0.334], ["Zr", "1a", 0, 0, 0], ["Zn", "1b", 0, 0, 0.5], ["Zn", "2d", "1/3", "2/3", 0.8316]], "relaxed_in": "r²SCAN", "starting_structure": "a calculated one from the Alexandria database"}, "ground_state": {"method": "r²SCAN", "program": "our DFT code", "energy_above_hull_meV_per_atom": 17, "magnetic_order": "antiferromagnetic"}, "notes_on_the_results": {"notes": ["Within 1.5 eV of the Fermi level the density of states, per eV and atom and averaged over about 0.1 eV, is highest (1.04) at +1.35 eV. Within 1.5 eV of the Fermi level it is lowest (0.26) at +0.65 eV.", "The remaining notes are on the crystal's structure and ground state.", "Another structure of this formula, one from Alexandria in space group P4/mmm, lies 10 meV per atom below the crystal.", "DFT often gives a metal weak moments that the real one lacks, so this one's may not be real.", "In its magnetic order, a distortion strains the crystal by up to 0.4%, which is averaged out in the structure that is given."]}, "run_times": {"this_property": ["Our DFT code, r²SCAN single point with density of states (12 atoms, 9×9×9 k-mesh, 16×16×16 k-mesh for the density of states, spin-polarised): 1.7 min on 16 vCPUs (AMD EPYC)."]}}